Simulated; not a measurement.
{"material": "amorphous ZnSnO₃", "defect": "interstitial O", "method": "These results are calculated by density functional theory, in the hybrid HSE06 unless a key names another functional. The film is modelled by 6 periodic cells, with no surface, which were chosen from 8 for a low energy and a wide gap. First the learned potential PET-MAD-S 1.6 quenched them from the melt at about 60 K/ps, with springs to keep hot anions from pairing. r²SCAN then aged each by keeping whichever of over 100 local disturbances lowered it, and r²SCAN+rVV10 relaxed it to zero stress. Plain r²SCAN then relaxed its atoms once more. Each site is a random hollow of a cell. The film only relaxes about the defect, and isn't melted or annealed with it. The search can move the defect by a bond or more, and to another place at each charge. Our plane-wave PAW DFT code relaxed each charge at fixed volume and spin, first in r²SCAN (500 eV) from distorted starts and from the neighbouring charges' structures, and then in HSE06 (450 eV) from the best of those, at the k-point (¼, ¼, ¼), with Γ too for the band edges. Spin–orbit coupling and zero-point motion are left out. Charged cells have Kumagai and Oba's correction, and vertical levels that of Gake et al., both in our own code, with the film's dielectric constants from perturbation theory in r²SCAN, at Γ in one to three of its cells.", "known_error": "In our tests, mostly on vacancies, H and main-group guests in oxides and nitrides, a site's thermodynamic level in HSE06 moved by 0.05 eV in VASP at the same structures (root mean square), by 0.2 in a cell four times as large, and by 0.2 with 60% more starts, which moved a mean of six sites by 0.1. Most hardly moved, and a few by 1 eV or more. Those starts moved HSE06's vertical levels by 0.4 eV, and formation energies in both HSE06 and r²SCAN by 0.2, apart from two sites in Si₃N₄. Where we compared them, HSE06's gaps of such cells lay from about 1.5 eV under measured ones (SiO₂ and AlN) to about 1 over (Nb₂O₅), so whether a level near an edge is in a real film's gap isn't settled.", "check_against_measurements": "In HSE06, eleven vertical levels in amorphous oxides were 0.9 eV from measured absorption, photoemission and detrapping energies (root mean square), which misses our bar of 0.6, though an absorption also has the attraction that these leave out. The error in a change was 1.2 eV, against 2.1 for predicting none. HSE06's thermodynamic levels in two silicate glasses failed against redox potentials in melts: under 80% of pairs were in order, and changes were worse than predicting none. A melt compensates each charge and these cells don't, and the errors follow the defect's charge, by about 1 eV for each unit.", "definitions": "A level is the Fermi level at which two relaxed charges are equal in energy, whatever barrier lies between them. A vertical level keeps the atoms of its first charge, and has no attraction between electron and hole. Each method's edges are its own highest filled and lowest empty levels of the same cell with nothing added. They can be tail states, and they and the film's own traps can lie on the miscoordinated atoms that a fast quench leaves. U is the level at which a charge gains an electron less that at which it loses one. It is given only at sites where every carrier is on or beside the defect, so its mean needn't be the difference of the mean levels. A carrier counts as spread if under about half of it lies in a sphere of 15 atoms' volume. So small a cell can't hold a shallow, hydrogen-like state. A state with no unpaired electron is spin-restricted. Each method has its own state of each charge, which is the lowest that it found, except that one with a spread carrier has to be 0.7 eV lower to count, and one with a carrier trapped elsewhere 0.5 eV. Charges that weren't tried can be lower, as the film itself can trap further carriers. A bond is any contact within 0.45 Å of the covalent radii's sum that no third atom bridges at over 80°. Formation energies have the Fermi level at the method's own valence edge, and exchange atoms with O₂ molecules. They leave out what the glass itself gained, where undoing the defect shows a gain. An atom's spin or share is that in its Voronoi cell.", "charges_tried": ["+1", "0", "−1", "−2"], "site": "5 of 6", "place_angstrom": [0.58, 6.23, 4.96], "the_host_cells_atoms_by_number_of_bonds_in_r2scan": {"O": {"3": 44, "4": 19}, "Sn": {"5": 6, "6": 15}, "Zn": {"3": 1, "4": 15, "5": 5}}, "structure_before_relaxing_made_from_the_r2scan_host": {"lattice_angstrom": [[10.829, -0.054, -0.116], [-0.051, 10.991, 0.168], [-0.115, 0.17, 10.831]], "positions_angstrom": {"O1": [5.59, 1.34, 6.99], "O2": [10.02, 7.13, 3.83], "O3": [5.53, 1.42, 10.45], "O4": [0.97, 8.15, 5.74], "O5": [3.1, 6.61, 8.19], "O6": [7.96, 2.64, 5.92], "O7": [8.58, 5.85, 9.74], "O8": [3.0, 1.12, 8.79], "O9": [9.78, 3.94, 2.46], "O10": [4.75, 8.95, 3.37], "O11": [2.29, 5.01, 5.63], "O12": [2.45, 0.02, 1.31], "O13": [3.14, 5.42, 10.56], "O14": [0.18, 4.65, 10.52], "O15": [4.3, 9.68, 7.27], "O16": [6.32, 9.38, 0.71], "O17": [3.99, 10.98, 5.03], "O18": [1.65, 11.0, 6.86], "O19": [8.86, 8.48, 10.56], "O20": [10.04, 9.82, 4.89], "O21": [0.06, 1.63, 1.02], "O22": [8.53, 11.06, 10.57], "O23": [6.7, 10.26, 5.08], "O24": [7.37, 0.75, 2.51], "O25": [5.36, 3.75, 1.13], "O26": [0.18, 2.15, 6.53], "O27": [10.34, 6.23, 1.42], "O28": [4.1, 4.98, 3.24], "O29": [10.47, 1.85, 9.08], "O30": [9.43, 8.11, 7.89], "O31": [7.02, 9.9, 8.58], "O32": [8.67, 6.55, 5.96], "O33": [-0.08, 9.27, 1.86], "O34": [9.08, 0.14, 7.23], "O35": [9.76, 4.13, 7.56], "O36": [1.73, 3.93, 8.41], "O37": [1.72, 7.09, 3.13], "O38": [7.68, 6.02, 1.39], "O39": [1.74, 1.89, 4.02], "O40": [0.34, 10.25, 9.75], "O41": [8.08, 3.14, 0.38], "O42": [8.03, 9.15, 2.89], "O43": [6.97, 3.7, 3.3], "O44": [9.81, 1.39, 3.95], "O45": [5.64, 7.29, 9.68], "O46": [4.26, 2.4, 3.42], "O47": [1.15, 7.55, 10.08], "O48": [1.65, 4.16, 2.46], "O49": [5.39, 4.43, 5.74], "O50": [2.81, 2.67, 11.07], "O51": [6.69, 6.54, 3.9], "O52": [7.55, 2.42, 8.59], "O53": [7.12, 5.17, 7.52], "O54": [5.1, 3.88, 8.73], "O55": [4.78, 6.73, 1.62], "O56": [3.26, 2.58, 6.41], "O57": [4.83, 0.5, 1.97], "O58": [1.57, 10.34, 3.98], "O59": [0.53, 6.11, 7.54], "O60": [10.59, 4.4, 4.78], "O61": [3.67, 9.74, 10.33], "O62": [3.77, 7.46, 5.21], "O63": [6.07, 7.85, 6.53], "Sn64": [9.12, 9.78, 8.98], "Sn65": [6.37, 3.23, 7.13], "Sn66": [3.69, 0.75, 10.75], "Sn67": [3.3, 4.15, 1.37], "Sn68": [0.3, 5.53, 3.24], "Sn69": [3.69, 3.75, 4.83], "Sn70": [9.11, 6.01, 7.84], "Sn71": [0.68, 4.13, 6.64], "Sn72": [3.1, 0.59, 3.19], "Sn73": [9.31, 4.73, 0.6], "Sn74": [6.05, 5.35, 2.4], "Sn75": [2.3, 6.93, 6.41], "Sn76": [0.51, 0.6, 5.14], "Sn77": [6.04, 2.21, 2.37], "Sn78": [6.69, 6.14, 5.83], "Sn79": [0.55, 8.67, 3.74], "Sn80": [3.68, 0.59, 6.79], "Sn81": [4.95, 9.14, 5.39], "Sn82": [1.51, 5.75, 9.39], "Sn83": [6.21, 10.0, 2.59], "Sn84": [9.23, 2.17, 7.5], "Zn85": [6.58, 10.94, 10.15], "Zn86": [8.8, 9.61, 1.2], "Zn87": [7.02, 11.01, 6.89], "Zn88": [3.4, 3.05, 8.45], "Zn89": [4.63, 5.74, 9.18], "Zn90": [8.48, 10.83, 4.2], "Zn91": [3.67, 7.14, 3.21], "Zn92": [6.38, 3.17, 10.1], "Zn93": [0.3, 2.49, 2.72], "Zn94": [9.81, 8.19, 5.99], "Zn95": [5.59, 8.6, 8.3], "Zn96": [10.76, 7.73, 0.39], "Zn97": [8.34, 7.21, 2.96], "Zn98": [9.13, 1.87, 10.69], "Zn99": [0.98, 0.76, 8.34], "Zn100": [8.88, 3.23, 4.21], "Zn101": [0.57, 10.82, 0.89], "Zn102": [7.39, 7.23, 10.49], "Zn103": [1.99, 9.17, 9.72], "Zn104": [4.83, 8.13, 0.33], "Zn105": [0.9, 2.86, 10.41], "O106": [0.58, 6.23, 4.96]}}, "gap_in_hse06_ev": 2.44, "gap_in_r2scan_ev": 1.25, "levels": [{"charges": "+1/0", "above_valence_edge_in_hse06_ev": 1.12, "below_conduction_edge_in_hse06_ev": 1.32, "above_valence_edge_in_r2scan_ev": 0.27}, {"charges": "0/−1", "above_valence_edge_in_hse06_ev": 2.5, "below_conduction_edge_in_hse06_ev": -0.06, "above_valence_edge_in_r2scan_ev": 1.3, "notes_on_hse06": ["Here it lies above the conduction edge, so charge −1 is at best metastable."]}, {"charges": "−1/−2", "above_valence_edge_in_hse06_ev": 1.78, "below_conduction_edge_in_hse06_ev": 0.66, "above_valence_edge_in_r2scan_ev": 1.08}, {"charges": "0/−2", "above_valence_edge_in_hse06_ev": 2.14, "below_conduction_edge_in_hse06_ev": 0.3, "above_valence_edge_in_r2scan_ev": 1.19}], "vertical_levels": [{"from_charge": "+1", "to_charge": "0", "above_valence_edge_in_hse06_ev": 3.14, "below_conduction_edge_in_hse06_ev": -0.71, "notes_on_hse06": ["Here it lies within the conduction band."]}, {"from_charge": "0", "to_charge": "+1", "above_valence_edge_in_hse06_ev": -0.32, "below_conduction_edge_in_hse06_ev": 2.76, "notes_on_hse06": ["Here it lies within the valence band."]}, {"from_charge": "−1", "to_charge": "−2", "above_valence_edge_in_hse06_ev": 3.53, "below_conduction_edge_in_hse06_ev": -1.09, "notes_on_hse06": ["Here it lies within the conduction band."]}, {"from_charge": "−2", "to_charge": "−1", "above_valence_edge_in_hse06_ev": 0.29, "below_conduction_edge_in_hse06_ev": 2.15}], "u_by_charge_in_hse06_ev": {"0": 1.38, "−1": -0.71}, "states_in_hse06": [{"charge": "+1", "unpaired_electrons": 1, "carriers": "on or beside the defect", "lowest_of_the_charges_tried_at_fermi_levels": "below 1.12 eV", "formation_energy_in_hse06_ev": -0.04, "formation_energy_in_r2scan_ev": 0.58, "correction_included_in_hse06_ev": 0.19, "bonds_of_the_added_O": "O at 1.29, Zn at 2.14 Å", "O_atoms_that_moved_over_1.2_angstrom_and_may_have_moved_the_defect": 1, "new_bonds_between_anions": ["O60–O106 at 1.29 Å"], "atoms_with_most_spin": [{"atom": "O106", "spin": 0.57}, {"atom": "O60", "spin": 0.34, "from_the_added_atom_angstrom": 1.3, "bonds": "O at 1.29, Sn at 2.23, Sn at 2.26 Å"}], "other_minima": [{"uncorrected_energy_over_this_in_hse06_ev": 0.11, "unpaired_electrons": 1}], "unpaired_electrons_tried_in_either_method": [1, 3], "starts": {"HSE06": 2, "r²SCAN": 24}, "largest_force_ev_per_angstrom": 0.034, "relaxed_positions_of_atoms_that_moved_over_0.15_angstrom": {"O3": [5.61, 1.55, 10.6], "O6": [7.81, 2.35, 5.94], "O7": [8.48, 5.69, 9.68], "O16": [6.3, 9.53, 0.76], "O24": [7.47, 0.66, 2.35], "O25": [5.37, 3.85, 1.02], "O26": [0.11, 2.19, 6.39], "O27": [10.31, 6.28, 1.24], "O30": [9.52, 8.08, 8.02], "O32": [8.67, 6.69, 6.05], "O36": [1.84, 3.9, 8.56], "O39": [1.55, 1.83, 3.97], "O43": [6.84, 3.47, 3.14], "O46": [3.87, 2.6, 3.12], "O51": [6.79, 6.37, 3.91], "O53": [7.22, 5.06, 7.37], "O55": [4.93, 6.81, 1.67], "O56": [3.1, 2.62, 6.3], "O60": [10.68, 4.62, 4.85], "Sn67": [3.35, 4.0, 1.49], "Sn68": [0.37, 5.64, 2.98], "Sn71": [0.89, 3.99, 6.81], "Sn77": [6.31, 2.14, 1.75], "Zn88": [3.48, 3.02, 8.95], "Zn90": [8.47, 10.67, 4.17], "Zn92": [6.51, 3.37, 9.93], "Zn94": [9.88, 8.26, 6.13], "Zn100": [8.43, 2.79, 4.08], "O106": [-1.44, 4.57, 5.01]}}, {"charge": "0", "unpaired_electrons": 0, "carriers": "on or beside the defect", "lowest_of_the_charges_tried_at_fermi_levels": "above 1.12 eV and below 2.14 eV", "formation_energy_in_hse06_ev": 1.08, "formation_energy_in_r2scan_ev": 0.85, "bonds_of_the_added_O": "Sn at 2.08, Sn at 2.09, Sn at 2.10 Å", "O_atoms_that_moved_over_1.2_angstrom_and_may_have_moved_the_defect": 2, "new_bonds_between_anions": ["O14–O59 at 1.43 Å"], "other_minima": [{"uncorrected_energy_over_this_in_hse06_ev": 0.05, "unpaired_electrons": 0}, {"uncorrected_energy_over_this_in_hse06_ev": 0.22, "unpaired_electrons": 0}], "unpaired_electrons_tried_in_either_method": [0, 2], "starts": {"HSE06": 3, "r²SCAN": 26}, "largest_force_ev_per_angstrom": 0.016, "relaxed_positions_of_atoms_that_moved_over_0.15_angstrom": {"O5": [3.29, 6.63, 8.02], "O7": [8.05, 5.66, 9.89], "O14": [-0.44, 4.39, 10.47], "O27": [10.21, 6.15, 1.39], "O30": [9.55, 8.0, 8.04], "O32": [8.67, 6.51, 6.17], "O38": [7.53, 6.08, 1.55], "O41": [7.84, 2.95, 0.61], "O47": [1.41, 7.63, 10.16], "O48": [1.53, 4.22, 2.22], "O59": [-0.23, 5.61, 9.77], "Sn70": [8.98, 5.93, 8.12], "Sn73": [8.92, 4.7, 0.8], "Sn74": [5.92, 5.37, 2.52], "Sn75": [2.39, 6.88, 6.25], "Sn82": [1.72, 5.96, 9.17], "Zn89": [4.77, 5.71, 9.12], "Zn94": [9.98, 8.03, 6.11], "Zn96": [10.81, 7.58, 0.32], "Zn97": [8.27, 7.26, 3.11], "Zn102": [7.28, 7.34, 10.62], "Zn103": [2.0, 9.33, 9.72], "O106": [0.76, 6.16, 7.33]}}, {"charge": "−1", "unpaired_electrons": 1, "carriers": "on or beside the defect", "formation_energy_in_hse06_ev": 3.58, "formation_energy_in_r2scan_ev": 2.15, "correction_included_in_hse06_ev": 0.03, "bonds_of_the_added_O": "Sn at 2.07, Sn at 2.10, Sn at 2.12 Å", "O_atoms_that_moved_over_1.2_angstrom_and_may_have_moved_the_defect": 2, "atoms_with_most_spin": [{"atom": "O14", "spin": 0.57, "from_the_added_atom_angstrom": 4.1, "bonds": "Zn at 1.92, Sn at 1.98 Å"}, {"atom": "O59", "spin": 0.37, "from_the_added_atom_angstrom": 2.7, "bonds": "Sn at 2.02, Sn at 2.04 Å"}], "unpaired_electrons_tried_in_either_method": [1], "starts": {"HSE06": 2, "r²SCAN": 25}, "largest_force_ev_per_angstrom": 0.027, "relaxed_positions_of_atoms_that_moved_over_0.15_angstrom": {"O3": [5.6, 1.54, 10.58], "O7": [7.94, 5.48, 9.88], "O9": [9.6, 3.91, 2.59], "O13": [3.01, 5.32, 10.57], "O14": [-0.54, 4.05, 10.61], "O24": [7.44, 0.71, 2.37], "O25": [5.3, 3.93, 1.01], "O32": [8.7, 6.51, 6.19], "O38": [7.6, 6.04, 1.54], "O41": [7.87, 2.96, 0.53], "O43": [6.78, 3.53, 3.15], "O46": [3.86, 2.61, 3.09], "O47": [1.52, 7.65, 10.32], "O48": [1.5, 4.18, 2.3], "O51": [6.72, 6.41, 3.99], "O59": [-0.38, 5.97, 9.72], "O61": [3.76, 9.86, 10.28], "Sn70": [9.04, 5.92, 8.12], "Sn73": [9.05, 4.71, 0.81], "Sn77": [6.3, 2.2, 1.69], "Sn82": [1.58, 5.96, 9.26], "Zn92": [6.72, 3.78, 9.81], "Zn94": [9.99, 8.04, 6.11], "Zn96": [10.78, 7.55, 0.27], "Zn100": [8.61, 3.03, 4.1], "Zn102": [7.27, 7.25, 10.61], "Zn103": [2.04, 9.32, 9.75], "O106": [0.74, 6.15, 7.32]}}, {"charge": "−2", "unpaired_electrons": 0, "lowest_of_the_charges_tried_at_fermi_levels": "above 2.14 eV", "formation_energy_in_hse06_ev": 5.36, "formation_energy_in_r2scan_ev": 3.23, "correction_included_in_hse06_ev": 0.36, "bonds_of_the_added_O": "Zn at 1.99, Sn at 2.05, Sn at 2.08 Å", "O_atoms_that_moved_over_1.2_angstrom_and_may_have_moved_the_defect": 1, "other_minima": [{"uncorrected_energy_over_this_in_hse06_ev": 0.1, "unpaired_electrons": 0}, {"uncorrected_energy_over_this_in_hse06_ev": 0.17, "unpaired_electrons": 0}], "unpaired_electrons_tried_in_either_method": [0], "starts": {"HSE06": 3, "r²SCAN": 14}, "largest_force_ev_per_angstrom": 0.041, "relaxed_positions_of_atoms_that_moved_over_0.15_angstrom": {"O3": [5.57, 1.49, 10.71], "O6": [7.94, 2.47, 6.02], "O9": [9.92, 3.96, 2.35], "O13": [3.19, 5.2, 10.26], "O16": [6.2, 9.21, 0.66], "O24": [7.26, 0.52, 2.35], "O28": [4.4, 4.98, 3.33], "O30": [9.61, 8.17, 8.09], "O32": [8.69, 6.9, 6.1], "O35": [9.81, 4.15, 7.42], "O36": [1.83, 3.96, 8.28], "O37": [1.77, 7.07, 3.27], "O39": [1.61, 1.82, 3.95], "O43": [6.95, 3.08, 3.17], "O46": [4.18, 2.33, 3.29], "O48": [1.89, 4.34, 2.33], "O50": [2.9, 2.62, 10.9], "O51": [6.31, 6.83, 3.79], "O53": [7.23, 5.17, 7.38], "O55": [4.18, 6.68, 1.46], "O56": [3.13, 2.54, 6.21], "O57": [4.7, 0.28, 1.94], "O60": [10.79, 4.29, 4.68], "O62": [3.71, 7.59, 5.25], "Sn67": [3.56, 4.75, 1.37], "Sn71": [0.8, 4.05, 6.56], "Sn74": [6.46, 4.98, 2.81], "Sn77": [5.86, 1.97, 2.03], "Sn78": [6.87, 6.15, 5.65], "Sn83": [6.18, 9.8, 2.52], "Zn85": [6.57, 10.92, 10.3], "Zn88": [3.4, 3.12, 8.99], "Zn89": [4.65, 5.8, 8.94], "Zn91": [3.8, 7.14, 3.32], "Zn92": [6.44, 3.3, 10.1], "Zn93": [0.13, 2.41, 2.8], "Zn94": [9.87, 8.44, 6.2], "Zn97": [8.29, 7.1, 3.14], "Zn104": [4.64, 8.04, 0.23], "Zn105": [0.97, 2.9, 10.65], "O106": [-2.9, 5.11, 4.4]}}]}